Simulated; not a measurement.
{"formula": "Ba3Sn2O7", "space_group": "I4/mmm", "property": "point defect", "of": {"defect": "interstitial H"}, "method": {"name": "DD-RSH-CAM supercell at one k-point, with the atoms held where r²SCAN left them after a search in PBEsol, and corrected for its size", "program": "VASP 6.6.1, with our DFT code for the band gap and the permittivities, and pydefect 0.10.1 for the correction", "known_error": "Hydrogen's levels were 0.13 eV from measured ones on average in eight semiconductors, though in wide gaps it came out deep where a shallow state is also seen."}, "notes": ["Charges from +1 to −1 were calculated, in a supercell of 108 atoms whose images lie 12.4 Å apart. There, at one mean-value k-point, away from Γ, VASP relaxed eleven defect structures with PBEsol, and then, with r²SCAN, the best at each charge that the defect held. A relaxation stops, often at its first step in the second functional, once it is predicted to gain under 4 meV more in the first or 8 meV in the second, and that gain is counted. One that runs out of steps may have up to 50 meV left. The size correction (after Kumagai and Oba) uses a static permittivity of 14.0 to 18.8 by axis.", "VASP then ran DD-RSH-CAM on three of the defect's structures and on the perfect cell, with the atoms held. Those are the states that were stable in r²SCAN or might become so, and the hybrid hasn't tested any other charge. The valence-band top is the perfect cell's highest level, moved by r²SCAN's step from its k-point to the true top, and the gap of 4.8 eV is DD-RSH-CAM's by our DFT code. These values leave out spin–orbit coupling, which hardly changes the ground state's gap. DD-RSH-CAM's share of exact exchange falls from 100% at short range to 24% at long range, which is the inverse of the crystal's electronic permittivity, and is half way between at 0.3 Å.", "Only its likeliest places were calculated, so a lower one may have been missed. Only the nearest neighbours are listed, so longer bonds may be left out.", "In our tests on nine oxides of Zn, Cd or main-group metals, DD-RSH-CAM's gap was always wider than the measured one, by 0.7 eV on average. So this gap may be too wide, and levels may lie nearer one edge or both than is given.", "The remaining notes are on the crystal's structure and ground state.", "The gap in r²SCAN is typically 20 to 30% too narrow, by our tests."], "values": {"host_band_gap_eV": 4.84, "stable_charges": [1, -1], "transition_levels": [{"charges": "+1/-1", "above_valence_band_eV": 4.46, "below_conduction_band_eV": 0.38}]}, "structure": {"cell": {"a": 4.148, "c": 21.564}, "sites": [["Ba", "2a", 0, 0, 0], ["Ba", "4e", 0, 0, 0.1853], ["Sn", "4e", 0, 0, 0.4038], ["O", "2b", 0, 0, 0.5], ["O", "4e", 0, 0, 0.3084], ["O", "8g", 0, 0.5, 0.0952]], "relaxed_in": "r²SCAN", "starting_structure": "a calculated one from the Open Quantum Materials Database"}, "ground_state": {"method": "r²SCAN", "program": "our DFT code", "energy_above_hull_meV_per_atom": 0, "magnetic_order": "none"}, "notes_on_the_results": {"notes": ["As the Fermi level rises through the gap, the defect's charge goes from +1 to −1. (+1/−1) lies 4.46 eV above the valence-band top and 0.38 eV below the conduction-band bottom. It takes more than one electron at once (negative U), and there the charge 0 lies 0.36 eV higher by a hydrogen-like estimate.", "Counting from the valence-band top, the study from r²SCAN's energies, in HSE06's gap of 3.5 eV, has (+1/−1) at 3.48 eV. That puts (+1/−1) 0.06 eV below HSE06's conduction-band bottom.", "At a charge of +1, it has 1 O at 0.97 Å. At a charge of −1, it has 4 Ba at 2.43 Å and 4 O at 2.65 Å."]}, "run_times": {"this_property": ["Our DFT code, r²SCAN DFPT permittivity and Born charges with their ground state (12 atoms, 100 k-points, further k-points of its own for the field's response): 11 s on 16 vCPUs (AMD EPYC).", "Our DFT code, RPA@r²SCAN dielectric matrix at one q-point with its ground state (12 atoms, 9 k-points, 774 empty bands, 150 eV screening cutoff): 14 s on 16 vCPUs (AMD EPYC).", "Our DFT code, DD-RSH-CAM single point (12 atoms, 64 k-points): 15 min on 16 vCPUs (Intel Xeon).", "Our DFT code, DD-RSH-CAM's screened stand-in single point with band energies (12 atoms, 64 k-points, bands at 1 k-point): 15 min on 16 vCPUs (Intel Xeon).", "Our DFT code, r²SCAN single point (12 atoms, 64 k-points): 6 s on 4 vCPUs (Intel Xeon 6975P-C).", "Our DFT code, HSE06 single point with band energies (12 atoms, 64 k-points, bands at 1 k-point): 16 min on 16 vCPUs (Intel Xeon).", "Our DFT code, r²SCAN single point with band energies (12 atoms, 147 k-points, bands at 4 k-points): 6 s on 4 vCPUs (AMD EPYC).", "Our DFT code, r²SCAN DFPT Γ-point phonons, permittivity and Born charges with their ground state (12 atoms, 100 k-points, further k-points of its own for the field's response): 27 s on 16 vCPUs (AMD EPYC).", "pydefect, finite-size charge corrections, 14 runs: 2 to 4 s each on 4 vCPUs, summing to 31 s.", "Its runs, timed or not, include those on the perfect crystal, and the semilocal search for the defect's structures."]}}